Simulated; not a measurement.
{"material": "VPd₂ on InAs(001)", "family": "metallic compounds on III–V and II–VI semiconductors", "design": {"semiconductor": "InAs", "face": "(001)", "contact": "VPd2"}, "name": "VPd₂ on InAs(001)", "semiconductor": "InAs", "semiconductor_face": "(001)", "contact": "VPd2", "contact_structure": "relaxed from COD 1523676", "contact_space_group": "Immm", "spin": "none, so any magnetic order is left out", "terminating_element": null, "segregated_element": null, "method": "Periodic cells of alternating semiconductor and contact, each with two interfaces and its own orientation of the contact, which takes the strain. The learned potential PET-MAD chose each cell's endings and arrangement. Our DFT code then relaxed all but the semiconductor's middle in r²SCAN (PAW, 480 eV). A barrier joins r²SCAN's Fermi level to the bulk's HSE06 band edges through the electrostatic potential in that middle, with spin–orbit coupling in the valence edge. It and the interface energy are means of the cell's two interfaces. The interface energy is against the bulk semiconductor and the strained contact, whose strain energy is the learned potential's, at the chemical potentials given, which are in the middle of any range that is left free, and against the pure element for any added atoms. That with no reservoir has each cell at the potentials that favour it least, of those that the two crystals allow. A relaxation has settled once its forces are under 0.12 eV/Å and the next step promises under 0.03 eV, or once they are under 0.35 eV/Å and two steps have gained under 0.03 eV.", "check_against_measurements": {"summary": "This method failed its comparison with measurements on such contacts. Against 47 published barriers of cleanly laid contacts on III–V crystals, nearly all pure metals and two on an antimony-covered face, it was 0.30 eV off (root mean square), and 0.19 eV too low on average. The difference between two contacts on one crystal was 0.22 eV off, which is worse than the 0.17 eV of predicting none, though the difference between two semiconductors under one metal did beat that. These compounds, the ordered alloys and interface energies are unchecked. So these values are this method's, and aren't known to be a real contact's.", "properties": {}}, "notes": ["arsenic's chemical potential is against its layers as r²SCAN relaxed them, which lie much further apart than in grey arsenic", "every interface is clean and at 0 K; the search lets the outer 3 to 4 Å of each crystal mix, which for a reactive metal can take up most or all of the contact, as that may be only 11 Å thick", "the search is short and can miss the lowest arrangement, and the barriers have no image lowering or band bending", "the k-mesh is shifted to leave out the zone's centre, so states at a band's very edge aren't sampled; a negative barrier means that the Fermi level lies in the band, and its size is rough", "VASP supplied the band edges' small steps from the k-mesh to the true extrema, and the spin–orbit shift"], "caution": "Some of these results are doubtful; see the notes after them.", "electron_barrier_eV": -0.35, "hole_barrier_eV": 0.6, "hse06_band_gap_eV": 0.25, "interface_energy_J_per_m2": 0.42, "interface_energy_with_no_reservoir_J_per_m2": 0.83, "values_are": "means over the cells", "cells_without_a_result": 0, "barrier_standard_error_eV": 0.08, "barrier_standard_error_is": "from the 0.14 eV by which such a contact's cells usually scatter", "chemical_potentials_against_the_elements_eV": {"In": -0.39, "As": -0.39, "V": -0.42, "Pd": -0.21}, "cells": [{"contact_face": "(101)", "contact_strains_percent": [-0.6, -1.8], "area_angstrom2": 111.9, "formula": "As49In42Pd72V28", "electron_barrier_eV": -0.42, "hole_barrier_eV": 0.67, "interface_energy_J_per_m2": 0.31, "rough_electron_barriers_at_the_semiconductors_upper_and_lower_faces_from_the_field_in_its_middle_eV": [-0.26, -0.57], "k_mesh": [4, 2, 1], "largest_force_eV_per_angstrom": 0.065, "relaxation_settled": true, "thickest_mixed_layer_angstrom": 1.5, "contact_atoms": 100, "contact_atoms_over_3.6_angstrom_from_the_semiconductors": 56, "structure_from_the_learned_potential": {"lattice_angstrom": [[-8.638, 0.0, 0.0], [-4.319, -12.957, 0.0], [-4.113, -3.283, 35.006]], "species": ["Pd", "Pd", "Pd", "Pd", "Pd", "Pd", "Pd", "V", "V", "V", "V", "V", "V", "V", "Pd", "Pd", "Pd", "Pd", "Pd", "Pd", "Pd", "Pd", "Pd", "Pd", "Pd", "Pd", "Pd", "Pd", "As", "As", "As", "As", "As", "As", "As", "In", "In", "In", "In", "In", "In", "As", "As", "As", "As", "As", "As", "In", "In", "In", "In", "In", "In", "As", "As", "As", "As", "As", "As", "In", "In", "In", "In", "In", "In", "As", "As", "As", "As", "As", "As", "In", "In", "In", "In", "In", "In", "As", "As", "As", "As", "As", "As", "In", "In", "In", "In", "In", "In", "As", "As", "As", "As", "As", "As", "In", "In", "In", "In", "In", "In", "As", "As", "As", "As", "As", "As", "In", "In", "In", "In", "In", "In", "Pd", "Pd", "As", "As", "As", "As", "As", "Pd", "As", "Pd", "Pd", "Pd", "Pd", "Pd", "Pd", "Pd", "Pd", "Pd", "Pd", "Pd", "Pd", "Pd", "V", "V", "V", "V", "V", "V", "V", "Pd", "Pd", "Pd", "Pd", "Pd", "Pd", "Pd", "Pd", "Pd", "Pd", "Pd", "Pd", "Pd", "Pd", "V", "V", "V", "V", "V", "V", "V", "Pd", "Pd", "Pd", "Pd", "Pd", "Pd", "Pd", "Pd", "Pd", "Pd", "Pd", "Pd", "Pd", "Pd", "V", "V", "V", "V", "V", "V", "V", "Pd", "Pd", "Pd", "Pd", "Pd", "Pd", "Pd"], "cartesian_positions_angstrom": [[-4.557, -0.177, -13.617], [-4.557, -3.874, -13.616], [-8.876, -9.429, -13.606], [-8.875, -2.029, -13.603], [-8.875, -5.726, -13.603], [-4.556, -7.576, -13.607], [-4.557, -11.279, -13.604], [-2.885, -2.028, -12.84], [-7.205, -11.283, -12.827], [-7.224, -3.877, -12.804], [-11.537, -9.431, -12.807], [-2.887, -5.727, -12.816], [-7.227, -0.178, -12.806], [-7.212, -7.578, -12.809], [-9.811, -11.272, -11.854], [-5.505, -2.028, -11.854], [-5.482, -5.739, -11.854], [-5.464, -9.453, -11.844], [-9.794, -7.555, -11.844], [-9.769, -3.858, -11.839], [-1.13, -0.182, -11.849], [-3.698, -0.18, -10.927], [-3.701, -3.875, -10.911], [-8.023, -9.42, -10.882], [-3.706, -7.599, -10.861], [-8.019, -5.703, -10.838], [-12.34, -11.309, -10.809], [-8.025, -2.007, -10.765], [-2.065, -2.02, -10.322], [-6.382, -11.303, -10.305], [-2.052, -5.704, -10.288], [-6.334, -7.597, -10.289], [-6.285, -3.881, -10.291], [-10.631, -9.419, -10.289], [-6.262, -0.173, -10.29], [-0.052, -0.022, -8.645], [-8.634, -4.317, -8.559], [-4.254, -8.665, -8.454], [-8.531, -8.632, -8.394], [-4.187, -4.346, -8.355], [-8.49, -12.959, -8.336], [-8.637, -6.456, -6.908], [-8.65, -2.153, -6.971], [-4.317, -6.509, -6.874], [-4.312, -2.174, -6.861], [-8.632, -10.795, -6.861], [-4.322, -10.849, -6.943], [-6.478, -10.797, -5.344], [-6.478, -6.478, -5.344], [-10.797, -10.797, -5.344], [-2.16, -6.478, -5.344], [-2.16, -2.16, -5.344], [-6.478, -2.16, -5.344], [-6.478, -8.638, -3.818], [-6.478, -4.319, -3.818], [-10.797, -8.638, -3.818], [-2.16, -4.319, -3.818], [-2.16, 0.0, -3.818], [-6.478, 0.0, -3.818], [0.0, 0.0, -2.29], [-4.319, -8.638, -2.29], [-4.319, 0.0, -2.29], [-8.638, -8.638, -2.29], [-8.638, -4.319, -2.29], [-4.319, -4.319, -2.29], [-4.319, -10.797, -0.764], [-4.319, -6.478, -0.764], [-8.638, -10.797, -0.764], [-8.638, -6.478, -0.764], [-8.638, -2.16, -0.764], [-4.319, -2.16, -0.764], [-6.478, -2.16, 0.764], [-10.797, -10.797, 0.764], [-2.16, -2.16, 0.764], [-6.478, -10.797, 0.764], [-6.478, -6.478, 0.764], [-10.797, -6.478, 0.764], [-6.478, 0.0, 2.29], [-10.797, -8.638, 2.29], [-2.16, 0.0, 2.29], [-6.478, -8.638, 2.29], [-6.478, -4.319, 2.29], [-2.16, -4.319, 2.29], [-4.319, -4.319, 3.818], [-4.319, 0.0, 3.818], [-8.638, -4.319, 3.818], [0.0, 0.0, 3.818], [-4.319, -8.638, 3.818], [-8.638, -8.638, 3.818], [-4.319, -2.16, 5.344], [-8.638, -10.797, 5.344], [-8.638, -2.16, 5.344], [-4.319, -10.797, 5.344], [-4.319, -6.478, 5.344], [-8.638, -6.478, 5.344], [-2.126, -6.376, 6.849], [-2.18, -2.029, 6.855], [-6.501, -6.528, 6.835], [-6.448, -2.224, 6.836], [-10.809, -10.772, 6.93], [-6.507, -10.845, 6.85], [-2.08, -4.17, 8.358], [-6.414, -8.689, 8.362], [-6.39, -4.412, 8.372], [-6.66, -12.909, 8.487], [-6.453, -0.126, 8.476], [-10.629, -8.475, 8.496], [-4.185, -5.066, 9.72], [-4.272, -9.445, 9.707], [-4.413, -12.379, 9.763], [-8.515, -3.613, 9.751], [-8.428, -9.02, 10.013], [-8.764, -12.735, 10.253], [-2.831, -7.286, 10.655], [-7.016, -1.39, 10.686], [-1.892, -1.569, 11.916], [-6.155, -7.184, 11.934], [-10.263, -5.311, 11.961], [-6.078, -10.873, 11.994], [-6.001, -3.354, 11.98], [-8.635, -10.8, 12.102], [-10.509, -9.133, 12.115], [-8.713, -7.303, 12.323], [-4.395, -5.354, 12.366], [-4.396, -1.475, 12.376], [-8.69, -3.304, 12.368], [-4.462, -12.791, 12.484], [-4.417, -9.008, 12.471], [-6.999, -5.293, 13.385], [-2.649, -3.455, 13.407], [-11.228, -11.024, 13.439], [-7.012, -12.664, 13.49], [-6.954, -9.024, 13.506], [-6.889, -1.503, 13.51], [-2.618, -7.142, 13.512], [-9.518, -5.28, 14.392], [-5.211, -3.467, 14.398], [-9.52, -12.71, 14.377], [-5.191, -10.884, 14.432], [-0.915, -1.584, 14.435], [-5.226, -7.146, 14.43], [-9.503, -9.02, 14.475], [-7.868, -3.434, 15.18], [-7.869, -7.127, 15.191], [-3.551, -1.623, 15.191], [-3.539, -9.035, 15.206], [-3.553, -5.285, 15.201], [-7.872, -10.855, 15.228], [-12.204, -12.716, 15.259], [-1.734, -3.454, 16.086], [-6.059, -5.292, 16.078], [-10.367, -7.143, 16.104], [-6.05, -9.005, 16.108], [-10.37, -10.876, 16.102], [-6.067, -12.715, 16.116], [-6.041, -1.598, 16.107], [-4.364, -3.457, 17.015], [-8.676, -5.294, 17.006], [-4.358, -7.162, 16.984], [-8.683, -8.999, 17.016], [-4.37, -10.859, 17.029], [-8.683, -12.719, 17.0], [-8.69, -1.614, 17.016], [-7.006, -3.45, 17.86], [-2.69, -5.3, 17.865], [-7.007, -7.148, 17.86], [-11.324, -9.007, 17.865], [-7.009, -10.858, 17.877], [-11.331, -12.713, 17.884], [-2.693, -1.611, 17.87], [-9.53, -3.457, 18.741], [-5.209, -5.309, 18.734], [-9.53, -7.15, 18.739], [-5.209, -9.003, 18.745], [-9.529, -10.863, 18.744], [-5.215, -12.714, 18.751], [-5.21, -1.602, 18.745], [-3.538, -3.461, 19.607], [-7.858, -5.308, 19.589], [-3.534, -7.157, 19.596], [-7.862, -9.01, 19.592], [-12.178, -10.858, 19.603], [-7.856, -12.714, 19.605], [-7.861, -1.607, 19.6], [-6.163, -3.456, 20.503], [-1.852, -5.307, 20.512], [-6.164, -7.16, 20.508], [-10.487, -9.004, 20.51], [-6.166, -10.859, 20.516], [-10.485, -12.706, 20.516], [-1.851, -1.608, 20.515]]}, "structure_relaxed_in_r2scan": {"lattice_angstrom": [[-8.638, 0.0, 0.0], [-4.319, -12.957, 0.0], [-4.15, -3.276, 34.984]], "species": ["Pd", "Pd", "Pd", "Pd", "Pd", "Pd", "Pd", "V", "V", "V", "V", "V", "V", "V", "Pd", "Pd", "Pd", "Pd", "Pd", "Pd", "Pd", "Pd", "Pd", "Pd", "Pd", "Pd", "Pd", "Pd", "As", "As", "As", "As", "As", "As", "As", "In", "In", "In", "In", "In", "In", "As", "As", "As", "As", "As", "As", "In", "In", "In", "In", "In", "In", "As", "As", "As", "As", "As", "As", "In", "In", "In", "In", "In", "In", "As", "As", "As", "As", "As", "As", "In", "In", "In", "In", "In", "In", "As", "As", "As", "As", "As", "As", "In", "In", "In", "In", "In", "In", "As", "As", "As", "As", "As", "As", "In", "In", "In", "In", "In", "In", "As", "As", "As", "As", "As", "As", "In", "In", "In", "In", "In", "In", "Pd", "Pd", "As", "As", "As", "As", "As", "Pd", "As", "Pd", "Pd", "Pd", "Pd", "Pd", "Pd", "Pd", "Pd", "Pd", "Pd", "Pd", "Pd", "Pd", "V", "V", "V", "V", "V", "V", "V", "Pd", "Pd", "Pd", "Pd", "Pd", "Pd", "Pd", "Pd", "Pd", "Pd", "Pd", "Pd", "Pd", "Pd", "V", "V", "V", "V", "V", "V", "V", "Pd", "Pd", "Pd", "Pd", "Pd", "Pd", "Pd", "Pd", "Pd", "Pd", "Pd", "Pd", "Pd", "Pd", "V", "V", "V", "V", "V", "V", "V", "Pd", "Pd", "Pd", "Pd", "Pd", "Pd", "Pd"], "cartesian_positions_angstrom": [[-4.558, -0.182, -13.611], [-4.555, -3.878, -13.61], [-8.875, -9.421, -13.603], [-8.868, -2.041, -13.62], [-8.866, -5.72, -13.609], [-4.551, -7.58, -13.604], [-4.548, -11.282, -13.616], [-2.872, -2.032, -12.849], [-7.19, -11.279, -12.848], [-7.208, -3.876, -12.805], [-11.519, -9.43, -12.815], [-2.872, -5.726, -12.833], [-7.219, -0.184, -12.829], [-7.194, -7.576, -12.823], [-9.8, -11.274, -11.848], [-5.493, -2.026, -11.842], [-5.477, -5.747, -11.853], [-5.455, -9.458, -11.862], [-9.785, -7.545, -11.858], [-9.761, -3.856, -11.865], [-1.128, -0.19, -11.897], [-3.684, -0.179, -10.932], [-3.696, -3.88, -10.924], [-8.027, -9.424, -10.898], [-3.717, -7.601, -10.871], [-8.036, -5.694, -10.837], [-12.357, -11.337, -10.821], [-8.046, -1.986, -10.758], [-2.053, -2.02, -10.337], [-6.366, -11.308, -10.323], [-2.044, -5.701, -10.295], [-6.342, -7.604, -10.297], [-6.291, -3.875, -10.303], [-10.64, -9.42, -10.304], [-6.25, -0.172, -10.303], [-0.055, -0.031, -8.645], [-8.64, -4.296, -8.564], [-4.265, -8.669, -8.463], [-8.546, -8.625, -8.411], [-4.202, -4.337, -8.368], [-8.491, -12.958, -8.344], [-8.637, -6.445, -6.903], [-8.642, -2.149, -6.945], [-4.317, -6.509, -6.872], [-4.317, -2.171, -6.848], [-8.636, -10.786, -6.856], [-4.32, -10.85, -6.935], [-6.478, -10.797, -5.344], [-6.478, -6.478, -5.344], [-10.797, -10.797, -5.344], [-2.16, -6.478, -5.344], [-2.16, -2.16, -5.344], [-6.478, -2.16, -5.344], [-6.478, -8.638, -3.818], [-6.478, -4.319, -3.818], [-10.797, -8.638, -3.818], [-2.16, -4.319, -3.818], [-2.16, 0.0, -3.818], [-6.478, 0.0, -3.818], [0.0, 0.0, -2.29], [-4.319, -8.638, -2.29], [-4.319, 0.0, -2.29], [-8.638, -8.638, -2.29], [-8.638, -4.319, -2.29], [-4.319, -4.319, -2.29], [-4.319, -10.797, -0.764], [-4.319, -6.478, -0.764], [-8.638, -10.797, -0.764], [-8.638, -6.478, -0.764], [-8.638, -2.16, -0.764], [-4.319, -2.16, -0.764], [-6.478, -2.16, 0.764], [-10.797, -10.797, 0.764], [-2.16, -2.16, 0.764], [-6.478, -10.797, 0.764], [-6.478, -6.478, 0.764], [-10.797, -6.478, 0.764], [-6.478, 0.0, 2.29], [-10.797, -8.638, 2.29], [-2.16, 0.0, 2.29], [-6.478, -8.638, 2.29], [-6.478, -4.319, 2.29], [-2.16, -4.319, 2.29], [-4.319, -4.319, 3.818], [-4.319, 0.0, 3.818], [-8.638, -4.319, 3.818], [0.0, 0.0, 3.818], [-4.319, -8.638, 3.818], [-8.638, -8.638, 3.818], [-4.319, -2.16, 5.344], [-8.638, -10.797, 5.344], [-8.638, -2.16, 5.344], [-4.319, -10.797, 5.344], [-4.319, -6.478, 5.344], [-8.638, -6.478, 5.344], [-2.122, -6.389, 6.865], [-2.18, -2.031, 6.872], [-6.502, -6.536, 6.85], [-6.448, -2.234, 6.848], [-10.806, -10.77, 6.95], [-6.507, -10.84, 6.878], [-2.097, -4.186, 8.359], [-6.418, -8.679, 8.392], [-6.411, -4.41, 8.37], [-6.642, -12.92, 8.496], [-6.417, -0.135, 8.439], [-10.606, -8.483, 8.484], [-4.212, -5.054, 9.751], [-4.253, -9.456, 9.716], [-4.374, -12.333, 9.75], [-8.541, -3.64, 9.779], [-8.445, -9.063, 10.049], [-8.773, -12.747, 10.254], [-2.853, -7.277, 10.667], [-7.034, -1.379, 10.688], [-1.842, -1.562, 11.981], [-6.114, -7.18, 12.007], [-10.248, -5.297, 12.006], [-6.085, -10.886, 12.048], [-5.994, -3.347, 11.999], [-8.643, -10.868, 12.157], [-10.468, -9.143, 12.151], [-8.691, -7.276, 12.331], [-4.374, -5.336, 12.397], [-4.385, -1.456, 12.399], [-8.641, -3.312, 12.407], [-4.444, -12.745, 12.503], [-4.4, -9.032, 12.507], [-6.979, -5.288, 13.43], [-2.626, -3.454, 13.43], [-11.209, -11.019, 13.481], [-7.014, -12.675, 13.532], [-6.976, -9.037, 13.522], [-6.878, -1.479, 13.499], [-2.621, -7.152, 13.517], [-9.51, -5.282, 14.417], [-5.221, -3.445, 14.408], [-9.53, -12.718, 14.391], [-5.213, -10.878, 14.482], [-0.902, -1.578, 14.442], [-5.212, -7.155, 14.458], [-9.518, -9.023, 14.5], [-7.862, -3.42, 15.19], [-7.864, -7.129, 15.195], [-3.541, -1.632, 15.206], [-3.536, -9.041, 15.223], [-3.553, -5.28, 15.206], [-7.877, -10.862, 15.242], [-12.214, -12.719, 15.259], [-1.726, -3.445, 16.09], [-6.062, -5.29, 16.079], [-10.371, -7.141, 16.09], [-6.058, -8.997, 16.11], [-10.374, -10.89, 16.115], [-6.076, -12.729, 16.129], [-6.045, -1.588, 16.104], [-4.368, -3.454, 17.017], [-8.677, -5.291, 17.016], [-4.367, -7.15, 16.99], [-8.688, -9.003, 17.02], [-4.369, -10.86, 17.035], [-8.676, -12.718, 17.035], [-8.686, -1.607, 17.056], [-7.011, -3.45, 17.857], [-2.697, -5.29, 17.861], [-7.022, -7.147, 17.861], [-11.327, -9.006, 17.862], [-7.016, -10.849, 17.878], [-11.344, -12.71, 17.888], [-2.697, -1.621, 17.879], [-9.547, -3.46, 18.732], [-5.229, -5.307, 18.709], [-9.557, -7.148, 18.716], [-5.227, -8.999, 18.72], [-9.552, -10.857, 18.731], [-5.24, -12.709, 18.74], [-5.23, -1.603, 18.724], [-3.558, -3.458, 19.598], [-7.879, -5.304, 19.571], [-3.561, -7.153, 19.552], [-7.888, -9.001, 19.578], [-12.2, -10.85, 19.586], [-7.881, -12.71, 19.579], [-7.888, -1.608, 19.587], [-6.19, -3.457, 20.482], [-1.874, -5.316, 20.493], [-6.192, -7.158, 20.484], [-10.51, -8.992, 20.495], [-6.192, -10.853, 20.497], [-10.51, -12.705, 20.499], [-1.871, -1.602, 20.503]]}}, {"contact_face": "(013)", "contact_strains_percent": [0.5, -2.5], "area_angstrom2": 93.3, "formula": "As45In41Pd57V24", "electron_barrier_eV": -0.26, "hole_barrier_eV": 0.51, "interface_energy_J_per_m2": 0.52, "rough_electron_barriers_at_the_semiconductors_upper_and_lower_faces_from_the_field_in_its_middle_eV": [-0.34, -0.18], "depth_of_the_deepest_atom_whose_bonding_differs_from_the_bulks_angstrom": 4.6, "k_mesh": [4, 4, 1], "largest_force_eV_per_angstrom": 0.099, "relaxation_settled": true, "thickest_mixed_layer_angstrom": 3.2, "contact_atoms": 81, "contact_atoms_over_3.6_angstrom_from_the_semiconductors": 34, "structure_from_the_learned_potential": {"lattice_angstrom": [[4.319, 8.638, 0.0], [-8.638, 4.319, 0.0], [-4.136, 0.2, 37.53]], "species": ["V", "V", "V", "V", "Pd", "Pd", "Pd", "Pd", "Pd", "V", "Pd", "Pd", "Pd", "Pd", "Pd", "As", "As", "V", "Pd", "As", "Pd", "V", "Pd", "Pd", "Pd", "As", "Pd", "Pd", "Pd", "As", "In", "In", "In", "In", "In", "As", "As", "As", "As", "As", "In", "In", "In", "In", "In", "As", "As", "As", "As", "As", "In", "In", "In", "In", "In", "As", "As", "As", "As", "As", "In", "In", "In", "In", "In", "As", "As", "As", "As", "As", "In", "In", "In", "In", "In", "As", "As", "As", "As", "As", "In", "In", "In", "In", "In", "As", "As", "As", "As", "As", "In", "In", "In", "In", "In", "As", "As", "As", "As", "As", "Pd", "In", "In", "In", "In", "In", "Pd", "As", "As", "Pd", "Pd", "Pd", "Pd", "Pd", "In", "Pd", "Pd", "As", "V", "As", "V", "As", "Pd", "Pd", "Pd", "Pd", "Pd", "Pd", "V", "Pd", "V", "Pd", "Pd", "Pd", "V", "V", "V", "Pd", "Pd", "Pd", "Pd", "Pd", "V", "V", "V", "V", "V", "Pd", "Pd", "Pd", "Pd", "Pd", "Pd", "Pd", "Pd", "Pd", "Pd", "V", "V", "V", "V", "V", "Pd", "Pd", "Pd", "Pd", "Pd"], "cartesian_positions_angstrom": [[-4.257, 10.452, -16.216], [1.592, 5.192, -16.282], [-0.77, 4.413, -16.301], [-3.457, 3.515, -16.172], [-2.813, 6.048, -16.156], [1.185, 2.655, -16.167], [-1.416, 1.876, -16.138], [-5.429, 5.246, -16.088], [-0.265, 6.969, -16.16], [-1.598, 11.354, -16.03], [-2.305, 8.786, -16.093], [0.356, 9.63, -16.053], [-8.018, 4.329, -15.988], [-4.883, 8.002, -16.058], [2.351, 7.721, -15.98], [-0.868, 8.723, -14.036], [0.624, 4.199, -14.08], [2.136, 9.453, -14.011], [-1.897, 3.723, -14.012], [-4.164, 4.904, -13.92], [2.79, 5.693, -13.944], [0.029, 1.741, -13.875], [-3.031, 10.117, -13.768], [-5.859, 6.95, -13.751], [-2.974, 7.144, -13.701], [-4.652, 12.189, -13.636], [-6.546, 4.207, -13.544], [-4.328, 2.351, -13.546], [-0.038, 6.477, -13.442], [-4.503, 8.534, -12.454], [-1.996, 2.198, -11.593], [-1.721, 10.869, -11.448], [-7.21, 6.384, -11.435], [-1.739, 6.492, -11.384], [1.653, 6.451, -11.396], [-2.138, 4.292, -9.964], [2.147, 8.658, -9.98], [2.075, 4.248, -9.941], [-2.086, 8.683, -9.921], [-6.47, 4.332, -9.908], [-4.331, 8.633, -8.465], [-4.337, 12.884, -8.408], [-4.3, 4.357, -8.396], [0.036, 8.67, -8.353], [-0.027, 4.292, -8.332], [0.01, 10.835, -6.869], [-4.31, 6.506, -6.888], [-4.328, 10.752, -6.88], [-0.006, 2.101, -6.878], [0.002, 6.484, -6.867], [2.16, 6.478, -5.344], [-2.16, 2.16, -5.344], [-2.16, 6.478, -5.344], [-2.16, 10.797, -5.344], [-6.478, 6.478, -5.344], [2.16, 8.638, -3.818], [-2.16, 4.319, -3.818], [-2.16, 8.638, -3.818], [-6.478, 4.319, -3.818], [2.16, 4.319, -3.818], [-4.319, 8.638, -2.29], [0.0, 0.0, -2.29], [0.0, 4.319, -2.29], [0.0, 8.638, -2.29], [-4.319, 4.319, -2.29], [-4.319, 10.797, -0.764], [0.0, 2.16, -0.764], [0.0, 6.478, -0.764], [-4.319, 2.16, -0.764], [-4.319, 6.478, -0.764], [-2.16, 6.478, 0.764], [-2.16, 10.797, 0.764], [-6.478, 6.478, 0.764], [2.16, 6.478, 0.764], [-2.16, 2.16, 0.764], [-2.16, 8.638, 2.29], [-6.478, 4.319, 2.29], [2.16, 4.319, 2.29], [2.16, 8.638, 2.29], [-2.16, 4.319, 2.29], [0.0, 4.319, 3.818], [0.0, 8.638, 3.818], [-4.319, 4.319, 3.818], [-4.319, 8.638, 3.818], [4.319, 8.638, 3.818], [0.0, 6.478, 5.344], [-4.319, 2.16, 5.344], [-4.319, 6.478, 5.344], [-4.319, 10.797, 5.344], [0.0, 2.16, 5.344], [-6.459, 6.455, 6.821], [2.16, 6.562, 6.911], [-2.165, 2.123, 6.824], [-2.161, 6.453, 6.888], [-2.176, 10.736, 6.814], [-6.45, 8.597, 8.347], [-6.485, 4.277, 8.36], [2.184, 8.742, 8.5], [-2.145, 4.225, 8.458], [-2.157, 8.681, 8.505], [-2.927, 6.442, 9.644], [0.086, 3.94, 9.916], [0.109, 0.511, 9.972], [-0.01, 9.167, 10.01], [-4.401, 4.016, 10.031], [-4.397, 8.75, 10.086], [-5.988, 6.364, 10.116], [2.045, 6.514, 11.18], [-1.403, 6.201, 11.575], [-4.425, 2.265, 12.059], [0.232, 2.224, 12.128], [-6.393, 4.479, 12.192], [-3.848, 5.69, 12.217], [3.848, 7.989, 12.31], [-2.062, 3.639, 12.421], [-2.794, 8.205, 12.514], [0.043, 7.904, 12.501], [-5.979, 7.221, 12.487], [0.688, 4.964, 12.573], [-2.743, 10.749, 12.567], [-5.185, 9.587, 12.658], [1.939, 9.476, 12.776], [-1.116, 10.317, 14.61], [-0.282, 3.491, 14.636], [0.251, 6.221, 14.707], [-4.894, 4.418, 14.597], [2.873, 7.004, 14.709], [-2.341, 5.375, 14.62], [-6.897, 6.11, 14.625], [-3.164, 12.193, 14.667], [-4.43, 6.98, 14.636], [-3.712, 9.502, 14.776], [-2.89, 2.621, 14.76], [-6.379, 8.712, 14.762], [-0.8, 0.948, 14.744], [-1.69, 7.854, 14.831], [0.932, 8.721, 14.94], [-7.967, 4.964, 16.88], [-5.39, 5.85, 16.803], [2.422, 8.418, 16.969], [-2.788, 6.741, 16.863], [-0.179, 7.56, 16.997], [-0.81, 5.0, 16.867], [1.8, 5.862, 16.942], [-3.358, 4.172, 16.851], [-4.231, 11.05, 16.924], [-5.94, 3.286, 16.854], [-2.2, 9.371, 17.011], [0.353, 10.219, 17.005], [-4.828, 8.494, 17.024], [-1.367, 2.439, 16.981], [1.199, 3.303, 16.995], [-2.735, 10.879, 19.124], [-4.458, 3.124, 19.089], [-5.309, 9.991, 19.165], [-1.874, 3.958, 19.108], [0.718, 4.82, 19.14], [0.105, 2.258, 19.229], [-5.958, 7.436, 19.185], [-2.485, 1.38, 19.202], [-3.251, 8.335, 19.223], [-0.719, 9.165, 19.272], [-1.323, 6.603, 19.227], [1.3, 7.465, 19.293], [-3.932, 5.793, 19.1], [3.875, 8.339, 19.245], [-6.507, 4.887, 19.136]]}, "structure_relaxed_in_r2scan": {"lattice_angstrom": [[4.319, 8.638, 0.0], [-8.638, 4.319, 0.0], [-4.122, 0.175, 37.556]], "species": ["V", "V", "V", "V", "Pd", "Pd", "Pd", "Pd", "Pd", "V", "Pd", "Pd", "Pd", "Pd", "Pd", "As", "As", "V", "Pd", "As", "Pd", "V", "Pd", "Pd", "Pd", "As", "Pd", "Pd", "Pd", "As", "In", "In", "In", "In", "In", "As", "As", "As", "As", "As", "In", "In", "In", "In", "In", "As", "As", "As", "As", "As", "In", "In", "In", "In", "In", "As", "As", "As", "As", "As", "In", "In", "In", "In", "In", "As", "As", "As", "As", "As", "In", "In", "In", "In", "In", "As", "As", "As", "As", "As", "In", "In", "In", "In", "In", "As", "As", "As", "As", "As", "In", "In", "In", "In", "In", "As", "As", "As", "As", "As", "Pd", "In", "In", "In", "In", "In", "Pd", "As", "As", "Pd", "Pd", "Pd", "Pd", "Pd", "In", "Pd", "Pd", "As", "V", "As", "V", "As", "Pd", "Pd", "Pd", "Pd", "Pd", "Pd", "V", "Pd", "V", "Pd", "Pd", "Pd", "V", "V", "V", "Pd", "Pd", "Pd", "Pd", "Pd", "V", "V", "V", "V", "V", "Pd", "Pd", "Pd", "Pd", "Pd", "Pd", "Pd", "Pd", "Pd", "Pd", "V", "V", "V", "V", "V", "Pd", "Pd", "Pd", "Pd", "Pd"], "cartesian_positions_angstrom": [[-4.324, 10.422, -16.228], [1.592, 5.204, -16.269], [-0.741, 4.46, -16.312], [-3.446, 3.542, -16.216], [-2.814, 6.055, -16.165], [1.152, 2.654, -16.155], [-1.44, 1.878, -16.122], [-5.429, 5.257, -16.099], [-0.264, 6.999, -16.169], [-1.637, 11.36, -16.079], [-2.325, 8.796, -16.112], [0.352, 9.672, -16.078], [-8.018, 4.339, -15.976], [-4.892, 7.977, -16.094], [2.346, 7.762, -15.983], [-0.82, 8.696, -14.095], [0.609, 4.148, -14.09], [2.074, 9.41, -13.997], [-1.909, 3.714, -14.057], [-4.151, 4.915, -13.958], [2.775, 5.698, -13.942], [-0.004, 1.703, -13.856], [-3.016, 10.151, -13.797], [-5.809, 6.985, -13.759], [-2.946, 7.142, -13.71], [-4.649, 12.167, -13.714], [-6.541, 4.24, -13.58], [-4.322, 2.349, -13.55], [-0.033, 6.442, -13.452], [-4.462, 8.573, -12.457], [-2.01, 2.203, -11.612], [-1.748, 10.873, -11.465], [-7.16, 6.379, -11.461], [-1.738, 6.501, -11.383], [1.651, 6.437, -11.396], [-2.139, 4.294, -9.953], [2.152, 8.653, -9.984], [2.071, 4.238, -9.925], [-2.078, 8.696, -9.894], [-6.472, 4.33, -9.888], [-4.332, 8.63, -8.466], [-4.345, 12.88, -8.409], [-4.299, 4.358, -8.399], [0.052, 8.665, -8.353], [-0.023, 4.296, -8.333], [0.012, 10.835, -6.858], [-4.31, 6.505, -6.876], [-4.328, 10.75, -6.87], [-0.009, 2.102, -6.867], [-0.0, 6.484, -6.85], [2.16, 6.478, -5.344], [-2.16, 2.16, -5.344], [-2.16, 6.478, -5.344], [-2.16, 10.797, -5.344], [-6.478, 6.478, -5.344], [2.16, 8.638, -3.818], [-2.16, 4.319, -3.818], [-2.16, 8.638, -3.818], [-6.478, 4.319, -3.818], [2.16, 4.319, -3.818], [-4.319, 8.638, -2.29], [0.0, 0.0, -2.29], [0.0, 4.319, -2.29], [0.0, 8.638, -2.29], [-4.319, 4.319, -2.29], [-4.319, 10.797, -0.764], [0.0, 2.16, -0.764], [0.0, 6.478, -0.764], [-4.319, 2.16, -0.764], [-4.319, 6.478, -0.764], [-2.16, 6.478, 0.764], [-2.16, 10.797, 0.764], [-6.478, 6.478, 0.764], [2.16, 6.478, 0.764], [-2.16, 2.16, 0.764], [-2.16, 8.638, 2.29], [-6.478, 4.319, 2.29], [2.16, 4.319, 2.29], [2.16, 8.638, 2.29], [-2.16, 4.319, 2.29], [0.0, 4.319, 3.818], [0.0, 8.638, 3.818], [-4.319, 4.319, 3.818], [-4.319, 8.638, 3.818], [4.319, 8.638, 3.818], [0.0, 6.478, 5.344], [-4.319, 2.16, 5.344], [-4.319, 6.478, 5.344], [-4.319, 10.797, 5.344], [0.0, 2.16, 5.344], [-6.46, 6.435, 6.83], [2.16, 6.535, 6.921], [-2.162, 2.114, 6.83], [-2.159, 6.431, 6.901], [-2.178, 10.732, 6.832], [-6.436, 8.577, 8.349], [-6.48, 4.28, 8.379], [2.203, 8.713, 8.483], [-2.122, 4.196, 8.451], [-2.15, 8.669, 8.493], [-2.971, 6.431, 9.608], [0.106, 3.946, 9.944], [0.098, 0.518, 9.987], [0.005, 9.178, 9.976], [-4.367, 4.013, 10.056], [-4.371, 8.733, 10.102], [-6.015, 6.344, 10.164], [2.031, 6.481, 11.17], [-1.437, 6.229, 11.623], [-4.488, 2.194, 12.063], [0.222, 2.223, 12.169], [-6.371, 4.459, 12.209], [-3.851, 5.746, 12.247], [3.823, 7.99, 12.33], [-2.1, 3.641, 12.436], [-2.716, 8.234, 12.552], [0.125, 7.881, 12.457], [-5.982, 7.238, 12.516], [0.621, 4.976, 12.57], [-2.766, 10.739, 12.615], [-5.181, 9.594, 12.638], [1.95, 9.511, 12.794], [-1.143, 10.369, 14.632], [-0.275, 3.508, 14.648], [0.253, 6.214, 14.721], [-4.903, 4.445, 14.594], [2.87, 7.009, 14.713], [-2.345, 5.381, 14.612], [-6.912, 6.119, 14.631], [-3.17, 12.22, 14.674], [-4.395, 6.998, 14.675], [-3.725, 9.517, 14.788], [-2.888, 2.64, 14.783], [-6.368, 8.703, 14.744], [-0.843, 0.962, 14.78], [-1.608, 7.89, 14.835], [0.895, 8.725, 14.908], [-7.977, 4.98, 16.882], [-5.386, 5.863, 16.81], [2.41, 8.423, 16.977], [-2.783, 6.742, 16.865], [-0.17, 7.566, 17.022], [-0.817, 5.015, 16.893], [1.791, 5.868, 16.952], [-3.359, 4.188, 16.867], [-4.23, 11.071, 16.937], [-5.954, 3.302, 16.904], [-2.202, 9.368, 17.021], [0.345, 10.227, 17.003], [-4.833, 8.504, 17.025], [-1.369, 2.448, 16.988], [1.196, 3.304, 16.988], [-2.727, 10.884, 19.146], [-4.461, 3.116, 19.133], [-5.306, 9.997, 19.189], [-1.881, 3.959, 19.142], [0.718, 4.826, 19.15], [0.117, 2.257, 19.226], [-5.953, 7.434, 19.182], [-2.487, 1.374, 19.217], [-3.258, 8.336, 19.217], [-0.702, 9.175, 19.28], [-1.332, 6.614, 19.243], [1.301, 7.465, 19.323], [-3.927, 5.794, 19.116], [3.881, 8.348, 19.242], [-6.496, 4.892, 19.134]]}}, {"contact_face": "(001)", "contact_strains_percent": [3.3, -4.0], "area_angstrom2": 111.9, "formula": "As53In48Pd90V33", "electron_barrier_eV": -0.38, "hole_barrier_eV": 0.63, "interface_energy_J_per_m2": 0.42, "rough_electron_barriers_at_the_semiconductors_upper_and_lower_faces_from_the_field_in_its_middle_eV": [-0.43, -0.32], "k_mesh": [4, 2, 1], "largest_force_eV_per_angstrom": 0.065, "relaxation_settled": true, "thickest_mixed_layer_angstrom": 3.0, "contact_atoms": 123, "contact_atoms_over_3.6_angstrom_from_the_semiconductors": 70, "structure_from_the_learned_potential": {"lattice_angstrom": [[8.638, 0.0, 0.0], [0.0, 12.957, 0.0], [-2.507, 5.045, 40.301]], "species": ["V", "V", "V", "V", "V", "V", "V", "V", "V", "V", "V", "Pd", "Pd", "Pd", "Pd", "Pd", "Pd", "Pd", "Pd", "Pd", "Pd", "Pd", "As", "As", "Pd", "Pd", "Pd", "Pd", "Pd", "Pd", "Pd", "As", "Pd", "Pd", "Pd", "As", "As", "As", "In", "In", "In", "In", "Pd", "In", "In", "As", "As", "As", "As", "As", "As", "In", "In", "In", "In", "In", "In", "As", "As", "As", "As", "As", "As", "In", "In", "In", "In", "In", "In", "As", "As", "As", "As", "As", "As", "In", "In", "In", "In", "In", "In", "As", "As", "As", "As", "As", "As", "In", "In", "In", "In", "In", "In", "As", "As", "As", "As", "As", "As", "In", "In", "In", "In", "In", "In", "As", "As", "As", "As", "As", "As", "In", "In", "In", "In", "In", "In", "As", "As", "As", "As", "As", "As", "In", "In", "In", "Pd", "In", "In", "Pd", "Pd", "In", "Pd", "Pd", "As", "As", "As", "Pd", "Pd", "Pd", "Pd", "Pd", "Pd", "Pd", "Pd", "As", "As", "Pd", "Pd", "Pd", "Pd", "Pd", "Pd", "Pd", "Pd", "Pd", "Pd", "Pd", "V", "V", "V", "V", "V", "V", "V", "V", "V", "V", "V", "Pd", "Pd", "Pd", "Pd", "Pd", "Pd", "Pd", "Pd", "Pd", "Pd", "Pd", "Pd", "Pd", "Pd", "Pd", "Pd", "Pd", "Pd", "Pd", "Pd", "Pd", "Pd", "V", "V", "V", "V", "V", "V", "V", "V", "V", "V", "V", "Pd", "Pd", "Pd", "Pd", "Pd", "Pd", "Pd", "Pd", "Pd", "Pd", "Pd", "Pd", "Pd", "Pd", "Pd", "Pd", "Pd", "Pd", "Pd", "Pd", "Pd", "Pd"], "cartesian_positions_angstrom": [[0.607, 8.408, -17.049], [6.821, 9.575, -16.983], [4.408, 10.808, -16.953], [1.363, 3.755, -16.918], [7.621, 4.905, -16.971], [8.371, 0.172, -16.898], [3.684, 2.535, -16.88], [2.956, 7.264, -16.937], [6.038, 1.344, -16.877], [5.298, 6.098, -16.918], [2.084, 11.988, -16.87], [0.989, 6.137, -15.689], [7.293, 7.344, -15.665], [8.02, 2.58, -15.607], [1.723, 1.418, -15.51], [3.347, 4.953, -15.57], [4.072, 0.171, -15.541], [0.109, 10.595, -15.552], [4.896, 8.476, -15.544], [2.536, 9.608, -15.523], [5.628, 3.685, -15.475], [6.324, 11.712, -15.48], [8.338, 12.856, -14.433], [7.647, 4.818, -14.421], [6.17, 1.224, -14.033], [2.012, 12.035, -13.984], [2.745, 7.246, -13.949], [5.539, 6.148, -13.918], [3.634, 2.534, -13.855], [1.301, 4.081, -13.882], [6.959, 9.329, -13.799], [0.852, 9.074, -13.678], [4.456, 10.773, -13.561], [8.549, 6.794, -13.206], [0.159, 1.822, -13.096], [3.62, 4.871, -13.107], [4.136, 0.245, -13.06], [4.726, 8.378, -13.027], [2.346, 10.72, -11.601], [6.457, 10.888, -11.638], [6.721, 2.221, -11.55], [2.137, 2.162, -11.49], [8.578, 9.043, -11.39], [1.784, 6.339, -11.402], [6.645, 6.6, -11.375], [6.432, 4.34, -9.989], [2.209, 8.57, -9.968], [6.491, 0.034, -10.008], [2.174, 12.888, -9.998], [6.45, 8.752, -9.851], [2.104, 4.24, -9.835], [4.326, 0.008, -8.466], [0.008, 12.919, -8.455], [4.307, 4.308, -8.398], [0.033, 8.666, -8.369], [8.553, 4.273, -8.356], [4.292, 8.662, -8.284], [4.325, 2.142, -6.895], [4.322, 6.456, -6.869], [4.318, 10.853, -6.867], [-0.011, 2.102, -6.882], [-0.002, 6.472, -6.892], [0.009, 10.811, -6.869], [6.478, 10.797, -5.344], [6.478, 2.16, -5.344], [6.478, 6.478, -5.344], [2.16, 10.797, -5.344], [2.16, 2.16, -5.344], [2.16, 6.478, -5.344], [6.478, 0.0, -3.818], [6.478, 4.319, -3.818], [6.478, 8.638, -3.818], [2.16, 0.0, -3.818], [2.16, 4.319, -3.818], [2.16, 8.638, -3.818], [0.0, 8.638, -2.29], [0.0, 0.0, -2.29], [0.0, 4.319, -2.29], [4.319, 8.638, -2.29], [4.319, 0.0, -2.29], [4.319, 4.319, -2.29], [0.0, 10.797, -0.764], [0.0, 2.16, -0.764], [0.0, 6.478, -0.764], [4.319, 10.797, -0.764], [4.319, 2.16, -0.764], [4.319, 6.478, -0.764], [2.16, 6.478, 0.764], [2.16, 10.797, 0.764], [2.16, 2.16, 0.764], [6.478, 6.478, 0.764], [6.478, 10.797, 0.764], [6.478, 2.16, 0.764], [2.16, 8.638, 2.29], [2.16, 0.0, 2.29], [2.16, 4.319, 2.29], [6.478, 8.638, 2.29], [6.478, 0.0, 2.29], [6.478, 4.319, 2.29], [4.319, 4.319, 3.818], [4.319, 8.638, 3.818], [4.319, 0.0, 3.818], [0.0, 4.319, 3.818], [0.0, 8.638, 3.818], [0.0, 0.0, 3.818], [4.319, 6.478, 5.344], [4.319, 10.797, 5.344], [4.319, 2.16, 5.344], [0.0, 6.478, 5.344], [0.0, 10.797, 5.344], [0.0, 2.16, 5.344], [6.474, 2.14, 6.86], [6.472, 6.436, 6.826], [6.45, 10.774, 6.83], [2.147, 2.296, 6.844], [2.176, 6.548, 6.904], [2.176, 10.784, 6.881], [2.632, 0.092, 8.303], [6.36, 8.58, 8.346], [6.488, 12.923, 8.365], [2.228, 4.381, 8.467], [6.339, 4.298, 8.441], [2.442, 8.7, 8.564], [0.196, 12.618, 9.442], [0.013, 8.804, 9.543], [8.606, 4.665, 9.728], [2.547, 11.242, 10.168], [4.777, 8.052, 10.488], [4.784, 12.881, 10.448], [5.769, 5.466, 10.562], [6.232, 2.679, 10.618], [3.669, 3.794, 10.672], [2.224, 1.076, 10.64], [2.215, 8.712, 11.223], [7.261, 10.818, 11.354], [8.511, 1.922, 11.392], [0.879, 6.568, 11.798], [4.902, 10.341, 11.876], [7.908, 8.559, 12.075], [3.476, 6.349, 12.165], [0.496, 12.201, 12.227], [7.973, 4.307, 12.302], [6.691, 0.444, 12.346], [4.278, 1.753, 12.387], [1.811, 3.032, 12.474], [2.642, 11.038, 12.621], [5.758, 5.592, 12.94], [5.663, 8.064, 13.602], [3.136, 8.706, 13.838], [2.318, 0.54, 13.831], [7.001, 10.96, 13.822], [3.906, 4.075, 13.851], [4.682, 12.31, 13.854], [6.267, 2.86, 13.864], [0.766, 9.879, 13.877], [7.91, 6.568, 13.915], [1.578, 5.336, 13.886], [8.597, 1.683, 13.886], [6.654, 0.49, 15.158], [4.297, 1.716, 15.18], [1.956, 2.879, 15.194], [0.366, 12.274, 15.179], [3.611, 6.411, 15.139], [8.279, 4.057, 15.22], [2.712, 11.137, 15.217], [5.017, 10.026, 15.265], [5.958, 5.179, 15.318], [1.246, 7.583, 15.301], [7.491, 8.768, 15.308], [2.346, 0.527, 16.506], [3.94, 4.05, 16.532], [1.605, 5.238, 16.538], [3.157, 8.769, 16.535], [4.706, 12.327, 16.526], [6.291, 2.853, 16.53], [5.516, 7.6, 16.441], [7.06, 11.132, 16.51], [-0.002, 1.688, 16.527], [7.877, 6.415, 16.572], [0.787, 9.955, 16.551], [4.32, 1.704, 17.957], [5.9, 5.237, 17.986], [3.557, 6.426, 17.955], [5.116, 9.945, 17.949], [6.68, 0.52, 17.956], [8.258, 4.054, 17.958], [7.463, 8.764, 17.973], [0.398, 12.303, 17.952], [1.967, 2.876, 17.958], [1.194, 7.597, 17.981], [2.76, 11.126, 17.967], [6.289, 2.882, 19.287], [7.863, 6.406, 19.325], [5.507, 7.58, 19.289], [7.074, 11.121, 19.284], [0.013, 1.704, 19.288], [1.583, 5.236, 19.293], [0.785, 9.95, 19.303], [2.37, 0.519, 19.282], [3.93, 4.061, 19.294], [3.146, 8.762, 19.309], [4.721, 12.301, 19.281], [4.331, 1.713, 20.624], [5.891, 5.231, 20.64], [3.532, 6.408, 20.638], [5.103, 9.926, 20.611], [6.692, 0.54, 20.615], [8.255, 4.066, 20.638], [7.47, 8.759, 20.643], [0.41, 12.315, 20.622], [1.975, 2.89, 20.63], [1.183, 7.589, 20.655], [2.753, 11.115, 20.635], [6.286, 2.89, 22.069], [7.85, 6.415, 22.109], [5.5, 7.584, 22.05], [7.088, 11.12, 21.993], [0.015, 1.719, 22.064], [1.565, 5.241, 22.089], [0.806, 9.95, 22.07], [2.372, 0.528, 22.054], [3.918, 4.054, 22.108], [3.144, 8.755, 22.118], [4.728, 12.297, 21.999]]}, "structure_relaxed_in_r2scan": {"lattice_angstrom": [[8.638, 0.0, 0.0], [0.0, 12.957, 0.0], [-2.494, 5.059, 40.327]], "species": ["V", "V", "V", "V", "V", "V", "V", "V", "V", "V", "V", "Pd", "Pd", "Pd", "Pd", "Pd", "Pd", "Pd", "Pd", "Pd", "Pd", "Pd", "As", "As", "Pd", "Pd", "Pd", "Pd", "Pd", "Pd", "Pd", "As", "Pd", "Pd", "Pd", "As", "As", "As", "In", "In", "In", "In", "Pd", "In", "In", "As", "As", "As", "As", "As", "As", "In", "In", "In", "In", "In", "In", "As", "As", "As", "As", "As", "As", "In", "In", "In", "In", "In", "In", "As", "As", "As", "As", "As", "As", "In", "In", "In", "In", "In", "In", "As", "As", "As", "As", "As", "As", "In", "In", "In", "In", "In", "In", "As", "As", "As", "As", "As", "As", "In", "In", "In", "In", "In", "In", "As", "As", "As", "As", "As", "As", "In", "In", "In", "In", "In", "In", "As", "As", "As", "As", "As", "As", "In", "In", "In", "Pd", "In", "In", "Pd", "Pd", "In", "Pd", "Pd", "As", "As", "As", "Pd", "Pd", "Pd", "Pd", "Pd", "Pd", "Pd", "Pd", "As", "As", "Pd", "Pd", "Pd", "Pd", "Pd", "Pd", "Pd", "Pd", "Pd", "Pd", "Pd", "V", "V", "V", "V", "V", "V", "V", "V", "V", "V", "V", "Pd", "Pd", "Pd", "Pd", "Pd", "Pd", "Pd", "Pd", "Pd", "Pd", "Pd", "Pd", "Pd", "Pd", "Pd", "Pd", "Pd", "Pd", "Pd", "Pd", "Pd", "Pd", "V", "V", "V", "V", "V", "V", "V", "V", "V", "V", "V", "Pd", "Pd", "Pd", "Pd", "Pd", "Pd", "Pd", "Pd", "Pd", "Pd", "Pd", "Pd", "Pd", "Pd", "Pd", "Pd", "Pd", "Pd", "Pd", "Pd", "Pd", "Pd"], "cartesian_positions_angstrom": [[0.569, 8.413, -17.016], [6.821, 9.569, -16.973], [4.409, 10.791, -16.99], [1.372, 3.721, -16.965], [7.607, 4.889, -17.01], [8.359, 0.178, -16.945], [3.678, 2.528, -16.909], [2.917, 7.258, -16.941], [6.011, 1.372, -16.886], [5.268, 6.099, -16.953], [2.11, 11.958, -16.891], [0.947, 6.091, -15.707], [7.266, 7.315, -15.679], [8.032, 2.585, -15.627], [1.724, 1.412, -15.541], [3.338, 4.942, -15.566], [4.07, 0.174, -15.558], [0.106, 10.62, -15.58], [4.872, 8.461, -15.556], [2.534, 9.619, -15.534], [5.637, 3.686, -15.522], [6.303, 11.689, -15.488], [8.309, 12.853, -14.474], [7.641, 4.809, -14.419], [6.149, 1.25, -14.044], [2.014, 12.016, -14.0], [2.702, 7.246, -13.993], [5.538, 6.148, -13.923], [3.624, 2.554, -13.88], [1.296, 4.094, -13.817], [6.943, 9.318, -13.838], [0.842, 9.126, -13.722], [4.458, 10.788, -13.522], [8.545, 6.817, -13.222], [0.187, 1.778, -13.131], [3.62, 4.897, -13.097], [4.105, 0.265, -13.09], [4.679, 8.377, -13.048], [2.333, 10.704, -11.605], [6.464, 10.92, -11.672], [6.806, 2.222, -11.551], [2.103, 2.197, -11.47], [8.554, 9.127, -11.448], [1.796, 6.352, -11.421], [6.627, 6.612, -11.407], [6.441, 4.353, -9.985], [2.24, 8.564, -9.949], [6.489, 0.038, -9.993], [2.165, 12.894, -9.995], [6.489, 8.759, -9.859], [2.117, 4.271, -9.811], [4.316, 0.009, -8.468], [0.011, 12.917, -8.458], [4.324, 4.323, -8.394], [0.056, 8.659, -8.38], [8.559, 4.269, -8.364], [4.318, 8.675, -8.309], [4.324, 2.147, -6.883], [4.33, 6.474, -6.854], [4.322, 10.856, -6.854], [-0.011, 2.101, -6.868], [-0.002, 6.465, -6.878], [0.01, 10.809, -6.859], [6.478, 10.797, -5.344], [6.478, 2.16, -5.344], [6.478, 6.478, -5.344], [2.16, 10.797, -5.344], [2.16, 2.16, -5.344], [2.16, 6.478, -5.344], [6.478, 0.0, -3.818], [6.478, 4.319, -3.818], [6.478, 8.638, -3.818], [2.16, 0.0, -3.818], [2.16, 4.319, -3.818], [2.16, 8.638, -3.818], [0.0, 8.638, -2.29], [0.0, 0.0, -2.29], [0.0, 4.319, -2.29], [4.319, 8.638, -2.29], [4.319, 0.0, -2.29], [4.319, 4.319, -2.29], [0.0, 10.797, -0.764], [0.0, 2.16, -0.764], [0.0, 6.478, -0.764], [4.319, 10.797, -0.764], [4.319, 2.16, -0.764], [4.319, 6.478, -0.764], [2.16, 6.478, 0.764], [2.16, 10.797, 0.764], [2.16, 2.16, 0.764], [6.478, 6.478, 0.764], [6.478, 10.797, 0.764], [6.478, 2.16, 0.764], [2.16, 8.638, 2.29], [2.16, 0.0, 2.29], [2.16, 4.319, 2.29], [6.478, 8.638, 2.29], [6.478, 0.0, 2.29], [6.478, 4.319, 2.29], [4.319, 4.319, 3.818], [4.319, 8.638, 3.818], [4.319, 0.0, 3.818], [0.0, 4.319, 3.818], [0.0, 8.638, 3.818], [0.0, 0.0, 3.818], [4.319, 6.478, 5.344], [4.319, 10.797, 5.344], [4.319, 2.16, 5.344], [0.0, 6.478, 5.344], [0.0, 10.797, 5.344], [0.0, 2.16, 5.344], [6.476, 2.139, 6.872], [6.472, 6.44, 6.831], [6.45, 10.78, 6.853], [2.143, 2.247, 6.883], [2.171, 6.544, 6.926], [2.174, 10.774, 6.897], [2.708, 0.048, 8.302], [6.371, 8.576, 8.349], [6.501, 12.933, 8.373], [2.257, 4.362, 8.449], [6.362, 4.313, 8.416], [2.467, 8.687, 8.528], [0.204, 12.571, 9.471], [0.032, 8.794, 9.563], [8.636, 4.633, 9.73], [2.573, 11.267, 10.253], [4.815, 8.042, 10.51], [4.81, 12.842, 10.498], [5.783, 5.425, 10.554], [6.26, 2.683, 10.661], [3.676, 3.77, 10.668], [2.204, 1.058, 10.634], [2.25, 8.67, 11.19], [7.267, 10.777, 11.343], [8.539, 1.91, 11.416], [0.862, 6.566, 11.785], [4.898, 10.318, 11.9], [7.969, 8.552, 12.122], [3.482, 6.311, 12.146], [0.492, 12.216, 12.257], [8.007, 4.295, 12.302], [6.69, 0.466, 12.403], [4.266, 1.748, 12.395], [1.83, 3.04, 12.487], [2.663, 11.014, 12.692], [5.779, 5.534, 12.924], [5.648, 8.045, 13.603], [3.115, 8.681, 13.836], [2.307, 0.535, 13.841], [7.002, 10.987, 13.817], [3.901, 4.092, 13.867], [4.668, 12.317, 13.861], [6.267, 2.889, 13.864], [0.775, 9.925, 13.913], [7.875, 6.529, 13.929], [1.567, 5.342, 13.887], [8.604, 1.715, 13.899], [6.641, 0.523, 15.172], [4.318, 1.705, 15.19], [1.976, 2.884, 15.198], [0.328, 12.302, 15.2], [3.554, 6.42, 15.188], [8.276, 4.062, 15.256], [2.732, 11.154, 15.26], [5.05, 9.986, 15.244], [5.937, 5.212, 15.327], [1.202, 7.633, 15.275], [7.474, 8.768, 15.29], [2.349, 0.528, 16.517], [3.934, 4.055, 16.548], [1.588, 5.246, 16.544], [3.148, 8.783, 16.528], [4.706, 12.322, 16.537], [6.283, 2.87, 16.536], [5.493, 7.599, 16.441], [7.058, 11.141, 16.508], [-0.0, 1.7, 16.535], [7.861, 6.431, 16.576], [0.781, 9.964, 16.568], [4.318, 1.708, 17.966], [5.899, 5.248, 17.984], [3.554, 6.432, 17.95], [5.106, 9.951, 17.935], [6.674, 0.53, 17.962], [8.254, 4.058, 17.961], [7.45, 8.766, 17.966], [0.388, 12.313, 17.952], [1.966, 2.876, 17.963], [1.192, 7.601, 17.979], [2.75, 11.132, 17.976], [6.283, 2.89, 19.295], [7.864, 6.416, 19.332], [5.506, 7.584, 19.295], [7.07, 11.134, 19.292], [0.007, 1.711, 19.298], [1.579, 5.242, 19.299], [0.782, 9.952, 19.309], [2.368, 0.527, 19.292], [3.924, 4.07, 19.305], [3.14, 8.768, 19.312], [4.718, 12.306, 19.291], [4.325, 1.723, 20.649], [5.887, 5.23, 20.644], [3.532, 6.412, 20.647], [5.103, 9.924, 20.614], [6.691, 0.552, 20.638], [8.249, 4.07, 20.65], [7.472, 8.761, 20.655], [0.412, 12.319, 20.63], [1.967, 2.893, 20.646], [1.181, 7.593, 20.668], [2.751, 11.115, 20.648], [6.289, 2.894, 22.083], [7.847, 6.404, 22.11], [5.498, 7.586, 22.053], [7.079, 11.128, 21.996], [0.008, 1.709, 22.086], [1.575, 5.24, 22.098], [0.802, 9.968, 22.089], [2.365, 0.527, 22.076], [3.927, 4.063, 22.123], [3.144, 8.764, 22.107], [4.724, 12.298, 22.008]]}}], "notes_on_the_results": {"notes": ["in cells 1, 2 and 3 the two interfaces together are rich in the semiconductor's anions, as the search could choose among a face's endings and add atoms; a real contact with fewer to draw on could have another barrier", "at electron barriers under 0.11 eV the Fermi level is inside r²SCAN's own conduction band, whose electrons may hold the barrier up", "in 2 of its 3 cells the two crystals have mixed, so the interface isn't abrupt: the barrier there is that of the mixed layer found, and not of the contact's own crystal and face, and the interface energy includes the heat of that reaction, as far as this thin cell and short search let it go", "the search could add or remove atoms at the chemical potentials given, as if from a reservoir, and the interface energy includes what that gained; had the two crystals been their only source, with pure elements left over, the same cells would give 0.83 J/m², or less if those elements reacted in turn"]}, "run_times": ["structure search with the learned potential PET-MAD, 5 runs (62 to 224 atoms): 428 to 1,017 s each on 16 vCPUs (AMD EPYC).", "r²SCAN relaxation in our DFT code, 2 runs (191 to 224 atoms): 257 to 502 s each on 60 vCPUs (AMD EPYC).", "r²SCAN single point in our DFT code (191 atoms): 329 s on 60 vCPUs (AMD EPYC).", "r²SCAN relaxation in our DFT code (167 atoms): 348 s on 16 vCPUs (AMD EPYC).", "r²SCAN single point in our DFT code, 2 runs (167 to 224 atoms): 284 to 368 s each on 60 vCPUs (AMD EPYC)."]}